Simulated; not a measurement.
{"formula": "ZnSnAsP", "space_group": "I2_12_12_1", "property": "Seebeck coefficient against doping and temperature", "of": {"carriers": "electrons"}, "method": {"name": "Boltzmann equation at a constant relaxation time, on r²SCAN's bands with spin–orbit coupling", "program": "The DFT code and BoltzTraP2 26.3.1", "known_error": "In our tests on 18 doped crystals with gaps under 1 eV in r²SCAN, it missed 76 measured coefficients by 24 μV/K in the median, and nine in ten by under 100."}, "notes": ["BoltzTraP2 interpolated the bands from 301 k-points that symmetry leaves distinct, and misses further points near the edges by about 1 meV.", "Each mass is that of one parabolic band with as many electrons and the same conductivity or Seebeck coefficient. Those are of the electrons alone, and count the undoped crystal's own among them.", "The values without an axis are for grains of all orientations side by side.", "While one sign of carrier conducts, the coefficient depends on how the relaxation time changes with energy, and not on its length. The second set of values has scattering in proportion to the density of states, which in doped crystals missed measurements by more, nearly always falling short, and sometimes had the wrong sign.", "Doping only moves the Fermi level in the static crystal's bands, which is crude at 10²¹ per cm³. Phonon drag and polarons are left out, and whether the crystal can be so doped or so heated isn't calculated."], "caution": "Some of these results are doubtful; see the notes after them.", "structure": {"cell": {"a": 5.737, "b": 5.766, "c": 11.557}, "sites": [["Zn", "4c", 0, 0.25, 0.1164], ["Sn", "4c", 0, 0.25, 0.6236], ["As", "4a", 0.779, 0, 0.25], ["P", "4b", 0.25, 0.0169, 0]], "relaxed_in": "r²SCAN", "starting_structure": "a calculated one, made by putting other elements into a structure from the Materials Project or the Crystallography Open Database and relaxing it with the learned potential PET-OMat"}, "values": {"net_doping_per_cm3": [1e+18, 1e+19, 1e+20, 1e+21], "seebeck_coefficient_microvolt_per_K": {"300 K": [-154, -50, -77, null], "600 K": [-252, -125, -135, null], "900 K": [-359, -230, -186, null]}, "seebeck_coefficient_with_scattering_by_density_of_states_microvolt_per_K": {"300 K": [-101, -11, 41, null], "600 K": [-176, -32, 61, null], "900 K": [-243, -78, 36, null]}, "seebeck_coefficient_by_axis_microvolt_per_K": {"a": {"300 K": [-154, -50, -77, null], "600 K": [-253, -126, -137, null], "900 K": [-362, -233, -190, null]}, "b": {"300 K": [-154, -50, -76, null], "600 K": [-252, -126, -135, null], "900 K": [-360, -231, -188, null]}, "c": {"300 K": [-154, -50, -78, null], "600 K": [-251, -123, -134, null], "900 K": [-356, -225, -181, null]}}, "conductivity_over_relaxation_time_1e18_per_ohm_m_s": {"300 K": [0.38, 2.7, 14, null], "600 K": [0.32, 2.5, 14, null], "900 K": [0.25, 2.0, 12, null]}, "conductivity_over_relaxation_time_by_axis_1e18_per_ohm_m_s": {"a": {"300 K": [0.39, 2.8, 15, null], "600 K": [0.33, 2.5, 14, null], "900 K": [0.25, 2.0, 13, null]}, "b": {"300 K": [0.39, 2.8, 15, null], "600 K": [0.33, 2.5, 14, null], "900 K": [0.26, 2.0, 13, null]}, "c": {"300 K": [0.37, 2.6, 13, null], "600 K": [0.31, 2.3, 12, null], "900 K": [0.23, 1.8, 11, null]}}, "undoped_seebeck_coefficient_microvolt_per_K": {"600 K": -406, "900 K": -256}, "undoped_seebeck_coefficient_with_scattering_by_density_of_states_microvolt_per_K": {"600 K": -574, "900 K": -376}, "undoped_seebeck_coefficient_by_axis_microvolt_per_K": {"a": {"600 K": -408, "900 K": -260}, "b": {"600 K": -404, "900 K": -255}, "c": {"600 K": -405, "900 K": -252}}, "undoped_conductivity_over_relaxation_time_1e18_per_ohm_m_s": {"600 K": 0.0032, "900 K": 0.059}, "undoped_conductivity_over_relaxation_time_by_axis_1e18_per_ohm_m_s": {"a": {"600 K": 0.0033, "900 K": 0.061}, "b": {"600 K": 0.0033, "900 K": 0.061}, "c": {"600 K": 0.0031, "900 K": 0.056}}, "undoped_carriers_of_each_sign_per_cm3": {"600 K": 8000000000000000.0, "900 K": 2e+17}, "fermi_level_above_the_conduction_band_bottom_eV": {"300 K": [0.04, 0.21, 0.44, null], "600 K": [0.0, 0.18, 0.4, null], "900 K": [-0.09, 0.11, 0.35, null]}, "conductivity_mass_in_electron_masses": {"300 K": [0.074, 0.1, 0.2, null], "600 K": [0.087, 0.11, 0.21, null], "900 K": [0.12, 0.14, 0.23, null]}, "seebeck_mass_in_electron_masses": {"300 K": [0.063, 0.078, 0.58, null], "600 K": [0.074, 0.11, 0.57, null], "900 K": [0.13, 0.19, 0.61, null]}, "highest_power_factor_over_relaxation_time_1e10_W_per_m_K2_s": {"300 K": 11, "600 K": 38, "900 K": 73}, "doping_at_that_power_factor_per_cm3": {"300 K": 2e+20, "600 K": 3e+20, "900 K": 4e+20}, "seebeck_coefficient_at_that_power_factor_microvolt_per_K": {"300 K": -65, "600 K": -113, "900 K": -143}, "with_a_coefficient_of_at_least_100_microvolt_per_K": {"highest_power_factor_over_relaxation_time_1e10_W_per_m_K2_s": {"300 K": 0.92}, "doping_at_that_power_factor_per_cm3": {"300 K": 1e+18}, "seebeck_coefficient_at_that_power_factor_microvolt_per_K": {"300 K": -137}}, "gap_of_these_bands_eV": 0.7}, "ground_state": {"method": "r²SCAN", "program": "dft", "energy_above_hull_meV_per_atom": 5, "magnetic_order": "none"}, "notes_on_the_results": {"notes": ["The undoped crystal's own electrons and holes change the coefficient by 10 μV/K or more up to 10¹⁸ per cm³ at 900 K, and the second set's often at heavier doping and lower temperature too. Those values hang on the gap, and on giving electrons and holes the same relaxation time. r²SCAN usually makes a gap too narrow. HSE06 gives these bands a gap of 1.13 eV.", "The bands have a gap of 0.70 eV, against a gap of 0.76 eV without spin–orbit coupling.", "Within 0.3 eV of their bottom, the conduction bands have minima at Γ (one valley).", "The undoped values hang on the gap, and the coefficient above all on the assumption that electrons and holes have the same relaxation time. At 600 K they hold only for a perfect crystal, since a real one's defects can outnumber so few carriers. At 300 K the gap is too wide for the sums to give them.", "A null Seebeck coefficient at one doping is where the Fermi level would lie over 0.5 eV beyond the gap, which wasn't calculated.", "The highest power factor is sought among the dopings of 10¹⁷ to 10²¹ per cm³ that give the coefficient the carriers' own sign, and leave the Fermi level within 0.5 eV of the gap. At 300, 600 and 900 K it is still rising at one of those limits. At 300 K its coefficient is under 100 μV/K in size, so the carriers' own conduction of heat would leave a poor thermoelectric.", "The remaining notes are on the crystal's structure and ground state.", "At its size, the gap in r²SCAN is typically 20 to 40% too narrow, by our tests, and can be under half the real one."]}, "run_times": {"this_property": ["r²SCAN+SOC single point with band energies, 4 runs (8 atoms, 96 k-points): from 10 s (bands at 25 k-points) to 42 s (bands at 135 k-points) on 16 vCPUs (AMD EPYC), summing to 1.8 min.", "BoltzTraP2, band interpolation and Boltzmann transport (8 atoms, 14 bands, 301 irreducible k-points): 15 s on 4 vCPUs (AMD EPYC).", "BoltzTraP2, band interpolation and search for valleys (8 atoms, 14 bands, 301 irreducible k-points): 13 s on 4 vCPUs (AMD EPYC).", "Together these used 31 vCPU-minutes."]}}